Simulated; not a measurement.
{"formula": "Rb2Na3InBr6", "space_group": "C2/m", "property": "orbital make-up of the electronic states", "method": {"name": "r²SCAN+rVV10, with Löwdin's projections of the states", "program": "our DFT code", "known_error": "In our tests on 61 crystals, our DFT code and VASP agreed within 0.05 eV on a centre and 1 point on a share nine times in ten, but another choice of orbitals often changes a share by 10 to 60% of itself, and typically moves a centre by 0.1 eV, or by 0.3 for an early metal's d and 0.7 for a metal's p."}, "notes": ["Our DFT code projects the states on free atoms' orbitals, made orthogonal by Löwdin's method, and our own script averages over energy, so counts and shares are approximate.", "A shell's centre is the mean energy of the middle 80% of its filled states, over all its element's atoms, and its marks are the means around their 10% and 90% points. Its count includes its share of the bonds, so a formally empty shell has one too.", "Energies are from the valence-band top, and states are counted down to −17 eV. A shell may have gaps between its marks, so its centre is a mean and needn't be a level. Weight in a distant band can pull a mark far out, and the centre too.", "The shares of the highest filled and the lowest empty state are means over any states that are degenerate with them. Those within 0.3 eV can differ, since a flatter band nearby can outweigh that state.", "The rest of the states lies in shells that aren't named, such as most elements' outer s, or in no orbital, as between the atoms. Most metals' empty p shells aren't projected on, so their neighbours' counts and shares take in part of that weight.", "These states are calculated without spin–orbit coupling, which would split Br 4p, In 5p and Rb 4p.", "The remaining notes are on the crystal's structure and ground state.", "The gap of a halide in r²SCAN+rVV10 is typically 25 to 35% too narrow, by our tests."], "values": {"filled_shells": {"Rb 4p": {"electrons_per_atom": 6.0, "centre_eV": -10.19, "lower_mark_eV": -10.3, "upper_mark_eV": -10.1}, "In 5s": {"electrons_per_atom": 1.9, "centre_eV": -2.43, "lower_mark_eV": -4.2, "upper_mark_eV": -0.2}, "In 5p": {"electrons_per_atom": 0.9, "centre_eV": null, "lower_mark_eV": null, "upper_mark_eV": -1.9}, "Br 4p": {"electrons_per_atom": 5.7, "centre_eV": -2.01, "lower_mark_eV": -2.8, "upper_mark_eV": -1.4}}, "shares_within_0.3_eV_of_the_valence_band_top_percent": {"Br 4p": 57, "In 5s": 40, "the rest": 3}, "shares_within_0.3_eV_of_the_conduction_band_bottom_percent": {"In 5p": 69, "Br 4p": 13, "the rest": 18}, "shares_of_the_highest_filled_state_percent": {"Br 4p": 60, "In 5s": 39, "the rest": 1}, "shares_of_the_lowest_empty_state_percent": {"In 5p": 74, "Br 4p": 14, "the rest": 12}}, "structure": {"cell": {"a": 19.712, "b": 4.398, "c": 9.088, "beta": 106.18}, "sites": [["Rb", "4i", 0.3355, 0, 0.1735], ["Na", "2a", 0, 0, 0], ["Na", "4i", 0.3331, 0, 0.6687], ["In", "2c", 0, 0, 0.5], ["Br", "4i", 0.1583, 0, 0.1019], ["Br", "4i", 0.1729, 0, 0.5558], ["Br", "4i", 0.4899, 0, 0.7651]], "relaxed_in": "r²SCAN+rVV10", "starting_structure": "a calculated one from the Alexandria database"}, "ground_state": {"method": "r²SCAN+rVV10", "program": "our DFT code", "energy_above_hull_meV_per_atom": 39, "magnetic_order": "none"}, "notes_on_the_results": {"notes": ["Part of In 5p lies far down, among the s bands, which pull its lower mark down to −14.2 eV, and can pull its centre too, which comes out at −3.95 eV, so neither is given as a value.", "The highest energy at which Rb 4p holds most of the states is −10.05 eV, and the next band begins 5.70 eV above that."]}, "run_times": {"this_property": ["Our DFT code, r²SCAN+rVV10 single point with density of states (12 atoms, 108 k-points, 1,183-point k-mesh for the density of states): 76 s on 16 vCPUs (Intel Xeon)."]}}